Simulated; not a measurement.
{"formula": "Mn3Cr3Ti2O16", "space_group": "P1", "property": "refractive index and optical absorption", "method": {"name": "r²SCAN+U by independent particles, moved to HSE06's gap, without excitons, local fields, phonons or spin–orbit coupling", "program": "dft", "known_error": "We have no test on magnets, and in our tests on 54 other crystals with direct gaps over 1.2 eV, it missed the refractive index measured below the gap by 3% on average."}, "notes": ["The onsets share the error of HSE06's gap. In our tests on 44 magnetic insulators of 3d metals, HSE06 missed the measured gap, mostly an edge of absorption, by 0.7 eV on average, and was usually too wide.", "Coordinates of k are in the reciprocal axes of the conventional cell.", "The remaining notes are on the crystal's structure and ground state.", "In our tests on oxides, the gap in r²SCAN with a U missed measured ones by 0.5 eV on average, and was about as often too wide as too narrow.", "r²SCAN+U can choose the wrong magnetic order, or give one to a crystal that really has none.", "With a U, an order of the d orbitals can distort a crystal far more than it really does."], "caution": "Some of these results are doubtful; see the notes after them.", "structure": {"cell": {"a": 5.709, "b": 5.716, "c": 8.939, "alpha": 89.47, "beta": 89.54, "gamma": 60.46}, "sites": [["Mn", "1a", 0, 0, 0], ["Mn", "1a", 0.1738, 0.1781, 0.5028], ["Mn", "1a", 0.5077, 0.9976, 0.9989], ["Cr", "1a", 0.1711, 0.6713, 0.4883], ["Cr", "1a", 0.4955, 0.4991, 0.0043], ["Cr", "1a", 0.6747, 0.6781, 0.5102], ["Ti", "1a", 0.0008, 0.4839, 0.2205], ["Ti", "1a", 0.6888, 0.173, 0.7219], ["O", "1a", 0.0064, 0.0061, 0.6116], ["O", "1a", 0.0228, 0.5016, 0.611], ["O", "1a", 0.1731, 0.1594, 0.1128], ["O", "1a", 0.1743, 0.6609, 0.1097], ["O", "1a", 0.2999, 0.3544, 0.3734], ["O", "1a", 0.3335, 0.8383, 0.8966], ["O", "1a", 0.3376, 0.8435, 0.4026], ["O", "1a", 0.3835, 0.3097, 0.8805], ["O", "1a", 0.5128, 0, 0.6107], ["O", "1a", 0.5166, 0.5016, 0.6085], ["O", "1a", 0.6703, 0.6571, 0.1087], ["O", "1a", 0.6747, 0.153, 0.1106], ["O", "1a", 0.8184, 0.8733, 0.8779], ["O", "1a", 0.8211, 0.311, 0.88], ["O", "1a", 0.8642, 0.3557, 0.383], ["O", "1a", 0.8642, 0.7888, 0.3757]], "relaxed_in": "r²SCAN+U (U = 1.7 eV on Mn, 1 eV on Cr and 1.4 eV on Ti)", "starting_structure": "a calculated one from the Materials Project"}, "values": {"refractive_index_at_long_wavelengths": 2.49, "electronic_permittivity": 6.19, "refractive_index_at_589_nm": 2.77, "refractive_index_at_589_nm_by_polarisation": {"at 22° from c": 2.53, "at 52° from b": 2.74, "at 25° from a": 3.01}, "birefringence_at_long_wavelengths": 0.262, "birefringence_at_589_nm": 0.478, "abbe_number": null, "onset_of_direct_absorption_at_1_per_μm_eV": 2.26, "onset_above_band_gap_eV": 0.09, "onset_of_direct_absorption_at_10_per_μm_eV": 2.65, "direct_absorption_at_589_nm_per_μm": 0, "efficiency_of_an_ideal_solar_cell_0.5_μm_thick_by_direct_absorption_percent": 16.5}, "ground_state": {"method": "r²SCAN+U", "program": "dft", "energy_above_hull_meV_per_atom": 101, "magnetic_order": "ferromagnetic"}, "notes_on_the_results": {"notes": ["Every transition is moved up by 1.53 eV, which makes the least direct gap 2.26 eV, as in HSE06. The band gap in HSE06 is 2.17 eV, and without phonons nothing is absorbed between the two.", "The transition across r²SCAN+U's least direct gap, at a point near k = (−0.23, 0.1, 0.06), is weak: its Kane energy 2|p|²/m is 0.03 eV, as a mean over polarisations. No transition at that point up to 3.0 eV higher has a mean Kane energy of 1 eV.", "The polarisations' onsets lie close together: their spread, from where one reaches 1 per μm to where all do, is 0.06 eV.", "Up to 9 eV, the mean ε₂, smoothed by 0.1 eV, has a peak of 7.6 at 5.8 eV.", "The mean index rises by 0.1932 from 656 to 486 nm, for an Abbe number of 9.2, which doesn't count, since the crystal absorbs at or near those wavelengths.", "Sunlight (AM1.5G) offers 11.1 mA/cm² above the band gap of 2.17 eV, of which a film 500 nm thick on a mirror, with no reflection at its front, absorbs 9.6 by direct transitions. With only the radiative loss of a perfect absorber with that gap, a film's efficiency would be 16.5%. That is as uncertain as the absorption near the edge.", "The shift exceeds the gap that it corrects, so the strength of the absorption near the edge is uncertain. Where that absorption is strong, the index is uncertain too, even at long wavelengths. In a magnet one shift for all transitions is crude, and those within an ion's own shell, which colour many such crystals, are missing.", "The remaining notes are on the crystal's structure and ground state.", "The crystal's relaxation began in space group Cm with 24 atoms in the primitive cell, and didn't keep that symmetry."]}, "run_times": {"this_property": ["HSE06 single point with band energies (24 atoms, 32 k-points, bands at 7 k-points, spin-polarised): 1.8 min on 16 vCPUs (AMD EPYC).", "r²SCAN+U single point with independent-particle optics (24 atoms, 196 k-points, 212 bands, k·p interpolation between the k-points, spin-polarised): 4.5 min on 16 vCPUs (AMD EPYC).", "r²SCAN+U single point with independent-particle optics (24 atoms, 196 k-points, 1 k-point for the optics, 70 empty bands, spin-polarised): 4.2 min on 16 vCPUs (AMD EPYC).", "Together these used 2.8 vCPU-hours."]}}